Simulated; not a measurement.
{"formula": "LiTl2CuSe4", "space_group": "I-4", "property": "lattice thermal conductivity", "of": {"temperature_K": 300}, "method": {"name": "the phonons' Boltzmann equation with three-phonon, four-phonon and isotope scattering but none by electrons, and wave-like tunnelling between branches, on forces from r²SCAN+rVV10", "program": "The DFT code, phono3py 4.13 and FourPhonon 1.3, with our own scripts for the force constants", "known_error": "In our test of r²SCAN near 300 K on 44 crystals that are bonded in three dimensions, it lay typically 13% above single crystals' measured values and 50% above polycrystals', and one in ten was off by a factor of 2. None of those was a metal or a magnet, or held hydrogen."}, "notes": ["The crystal is taken as perfectly ordered, and any mixing of its elements on one kind of site, as in a solid solution, would usually lower the conductivity, and greatly if their masses differ widely.", "The conductivity is a mean over directions, for the perfect lattice as it is at 0 K, whether or not that survives to this temperature.", "The force constants were fitted to the forces in 178 randomly displaced supercells, without the long-range forces of Born charges, which need a gap.", "The strongest bonds set the cubic forces' share, which says little of a loosely held atom.", "The carriers' medians are weighted by the heat that each mode carries, and that of the free path needn't be the product of the other two. These medians follow whichever modes still carry the heat, so more scattering can raise them.", "Branches are counted from the lowest at each wavevector.", "The phonons' mesh has 1,210 wavevectors, and a listed mode's share of the heat is that of all its equivalent wavevectors together. The modes nearest Γ also stand for the longer waves that the mesh misses, so their shares, and those of the lowest frequencies, depend on the mesh. The four-phonon rates are sampled at random, so the lifetime and share of a mode that is scattered mostly that way can be far off.", "Tunnelling between branches is in the conductivity, and is left out of the shares of the heat and of the medians.", "An element's sites are numbered in the order in which the structure lists them.", "The heat capacity and the diffusivity too are the vibrations' alone.", "The supercells' electrons are smeared by 0.2 eV, which weakens any anomaly that comes from the Fermi surface.", "Wavevectors q are in the reciprocal axes of the conventional cell.", "The vibrations are calculated without spin–orbit coupling, which can shift them with such heavy atoms.", "The remaining notes are on the crystal's structure and ground state.", "r²SCAN+rVV10 puts Cu's and Ag's filled d levels too high, so such a compound's gap is typically 0.6 to 1.1 eV too narrow, and can close."], "structure": {"cell": {"a": 5.884, "c": 12}, "sites": [["Li", "2a", 0, 0, 0], ["Tl", "2b", 0, 0, 0.5], ["Tl", "2c", 0, 0.5, 0.25], ["Cu", "2d", 0, 0.5, 0.75], ["Se", "8g", 0.2155, 0.2589, 0.871]], "relaxed_in": "r²SCAN+rVV10", "starting_structure": "a calculated one, made by putting other elements into a structure from the Materials Project or the Crystallography Open Database and relaxing it with the learned potential PET-OMat"}, "values": {"conductivity_W_per_m_K": 2.8, "conductivity_by_axis_W_per_m_K": {"a": 2.9, "b": 2.9, "c": 2.6}, "isotopically_pure_conductivity_W_per_m_K": 2.8, "conductivity_in_100_nm_grains_W_per_m_K": 1.4, "conductivity_by_axis_within_one_100_nm_grain_W_per_m_K": {"a": 1.5, "b": 1.5, "c": 1.2}, "frequency_below_which_heat_is_carried_in_100_nm_grains_cm-1": {"50%": 29, "90%": 78}, "percent_of_heat_by_the_lowest_three_branches_in_100_nm_grains": 67, "lattice_thermal_diffusivity_mm2_per_s": 1.9, "isochoric_heat_capacity_MJ_per_m3_K": 1.51, "heat_carriers": {"median_free_path_nm": 110, "median_speed_km_per_s": 1.5, "median_lifetime_ps": 64, "percent_of_heat_capacity_that_carries_half_the_heat": 0.41}, "frequency_below_which_heat_is_carried_cm-1": {"50%": 21, "90%": 53}, "percent_of_heat_by_frequency_cm-1": {"0 to 10": 14, "10 to 20": 34, "20 to 30": 25, "30 to 40": 10, "40 to 50": 5, "50 to 60": 3, "60 to 70": 2, "70 to 80": 2, "over 80": 5}, "percent_of_heat_by_branch": {"1": 28, "2": 31, "3": 23, "4": 3, "5": 3, "6": 2, "7 to 24": 9}, "modes_that_carry_the_most_heat": [{"branch": 3, "at": "q = (1/11, 0, 0)", "equivalent_wavevectors": 4, "frequency_cm-1": 15, "speed_km_per_s": 2.8, "lifetime_ps": 160, "percent_of_heat": 5.5}, {"branch": 2, "at": "q = (1/11, 0, 0)", "equivalent_wavevectors": 4, "frequency_cm-1": 10, "speed_km_per_s": 1.8, "lifetime_ps": 380, "percent_of_heat": 5.5}, {"branch": 1, "at": "q = (1/11, 0, 0)", "equivalent_wavevectors": 4, "frequency_cm-1": 9, "speed_km_per_s": 1.7, "lifetime_ps": 360, "percent_of_heat": 4.6}, {"branch": 2, "at": "q = (1/11, 0, 1/5)", "equivalent_wavevectors": 8, "frequency_cm-1": 14, "speed_km_per_s": 1.8, "lifetime_ps": 180, "percent_of_heat": 4.4}, {"branch": 3, "at": "q = (1/11, 0, 1/5)", "equivalent_wavevectors": 8, "frequency_cm-1": 24, "speed_km_per_s": 2.8, "lifetime_ps": 65, "percent_of_heat": 4.0}, {"branch": 3, "at": "q = (0, 0, 1/5)", "equivalent_wavevectors": 2, "frequency_cm-1": 16, "speed_km_per_s": 2.9, "lifetime_ps": 140, "percent_of_heat": 2.8}, {"branch": 1, "at": "q = (1/11, 0, 1/5)", "equivalent_wavevectors": 8, "frequency_cm-1": 9, "speed_km_per_s": 1.2, "lifetime_ps": 250, "percent_of_heat": 2.7}, {"branch": 3, "at": "q = (1/11, 1/11, 0)", "equivalent_wavevectors": 4, "frequency_cm-1": 23, "speed_km_per_s": 3.0, "lifetime_ps": 74, "percent_of_heat": 2.5}], "heat_capacity_weighted_anharmonic_linewidth_percent_of_frequency": 2.5, "that_linewidth_without_four_phonon_scattering_percent": 1.3, "cubic_forces_at_classical_thermal_displacements_percent_of_harmonic": 25, "four_phonon_percent_of_heat_carrying_phonons_scattering": 19, "tunnelling_percent_of_conductivity": 2}, "ground_state": {"method": "r²SCAN+rVV10", "program": "dft", "energy_above_hull_meV_per_atom": 9, "magnetic_order": "none"}, "notes_on_the_results": {"notes": ["In r²SCAN+rVV10 the crystal has no gap, or one of under 0.1 eV. Heat that electrons carry, which is most of a good metal's, is left out, and so is their scattering of phonons. In our test, InAs, InSb and black phosphorus, whose calculated gaps are under 0.1 eV, came within 13% of their measured conductivities. Cu, TiC and θ-TaN came within 15% of the lattice's part in published calculations that have that scattering, but W was 4 times as high. Al was about 2 to 3.5 times as high as published even without it. TiN, HfN, TaC and NbC, which were checked for their high values, were 4 to 9 times as high as published lattice parts.", "The conductivity would be 25% higher without four-phonon scattering, and 1% lower in the relaxation-time approximation.", "Our own correction for the longest sound waves, which phono3py's mesh samples poorly, gives 16% of the conductivity.", "The grains' walls are taken to scatter every phonon. The conductivity in grains includes 0.07 W/(m K) of tunnelling, which was calculated again with the walls' scattering added to the modes' widths. The values by axis within one grain include tunnelling.", "By the fitted force constants, the lowest optical mode at Γ is 43 cm⁻¹, moving the atoms mostly perpendicular to c, with 70% of its kinetic energy on Tl (39% on Tl1 and 31% on Tl2) and 25% on Se; and the lowest mode of the waves that double the cell, at q = (1/2, 1/2, 0), is 26 cm⁻¹, with 70% of its kinetic energy on Tl (44% on Tl1 and 26% on Tl2) and 26% on Se. Under 40 cm⁻¹ the fit can be off by tens of cm⁻¹, and can hide a weak instability. A mode can be low because its atoms are heavy, so these shares needn't show which atom is held most loosely.", "A separate calculation of its harmonic spectrum, by frozen waves, found no imaginary mode at its own wavevectors."]}, "run_times": {"this_property": ["Drawing of randomly displaced supercells: 1 s on 4 vCPUs (Intel Xeon).", "r²SCAN+rVV10 single point, 182 runs: from 14 s (24 atoms, 32 k-points) to 87 s (40 atoms, 30 k-points) on 16 vCPUs, summing to 2.0 h.", "phono3py and FourPhonon, phonon Boltzmann transport with three-phonon scattering and randomly sampled four-phonon processes, after a fit of force constants to given forces (8 atoms, 1,210 three-phonon q-points): 3.5 min on 16 vCPUs (AMD EPYC).", "Together these used 33 vCPU-hours."]}}